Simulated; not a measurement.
{"formula": "LiEu2RuO6", "space_group": "P2_1/c", "property": "electric field gradients and quadrupole couplings", "method": {"name": "r²SCAN", "program": "dft", "known_error": "In our tests on 74 crystals, none a known magnet or with a U, 83 quadrupole couplings lay typically 10% from the measured ones, but small ones can be far off, and in four salts with nearly degenerate d orbitals Fe's Mössbauer splittings were mostly 1.6 to 3 times too large."}, "notes": ["The gradients are for atoms at rest. Vzz is the tensor's principal value of largest size. A coupling is the size of eQVzz/h, for the isotope's tabulated quadrupole moment Q (Stone, IAEA, INDC(NDS)-0833, 2021). A site's number counts its element's sites in the structure's order.", "Spin–orbit coupling is left out, which can move the gradients at and beside Eu. In our tests it moved some heavy elements' by next to nothing, and Bi's in Bi₂Se₃ by over half.", "The gradients are those of the magnetic state, whose order, uneven filling of the orbitals or slight distortion can give a site a gradient or an asymmetry that the structure's symmetry forbids. Where it makes a site's atoms differ, the largest is given. An NQR line leaves out the hyperfine field of that order, which would split it.", "The remaining notes are on the crystal's structure and ground state.", "r²SCAN puts Eu's filled 4f levels too high, which narrows the gap of a compound of divalent Eu or closes it, and its volume can be 5% too small. It also binds trivalent Eu too weakly, by about 0.6 eV for each Eu atom beyond its usual error, in our test against measurement.", "Beside the open 4f shell of trivalent Ce, Eu or Yb, the gap in r²SCAN usually opens at the 4f levels, and was 4 to 8 times too narrow in our tests on five oxides.", "r²SCAN can choose the wrong magnetic order, or give one to a crystal that really has none."], "caution": "Some of these results are doubtful; see the notes after them.", "structure": {"cell": {"a": 5.391, "b": 5.669, "c": 9.288, "beta": 125.05}, "sites": [["Li", "2a", 0, 0, 0], ["Eu", "4e", 0.2422, 0.0642, 0.7493], ["Ru", "2d", 0.5, 0, 0.5], ["O", "4e", 0.154, 0.1764, 0.4552], ["O", "4e", 0.2775, 0.7053, 0.4529], ["O", "4e", 0.346, 0.0295, 0.2535]], "relaxed_in": "r²SCAN", "starting_structure": "a calculated one from the Alexandria database"}, "values": {"sites": {"Li": {"Vzz_1e21_V_per_m2": -0.1, "asymmetry": 0.43, "Vzz_axis": "at 21° to its shortest bond (to O)", "isotope": "7Li", "quadrupole_coupling_size_MHz": 0.097, "highest_NQR_line_MHz": 0.05}, "Eu": {"Vzz_1e21_V_per_m2": null}, "Ru": {"Vzz_1e21_V_per_m2": -2.2, "asymmetry": 0.86, "isotope": "101Ru", "quadrupole_coupling_size_MHz": 24.4, "highest_NQR_line_MHz": 6.61}, "O1": {"Vzz_1e21_V_per_m2": 4.03, "asymmetry": 0.54, "isotope": "17O", "quadrupole_coupling_size_MHz": 2.49, "highest_NQR_line_MHz": 0.711}, "O2": {"Vzz_1e21_V_per_m2": 5.35, "asymmetry": 0.72, "isotope": "17O", "quadrupole_coupling_size_MHz": 3.31, "highest_NQR_line_MHz": 0.918}, "O3": {"Vzz_1e21_V_per_m2": 4.84, "asymmetry": 0.31, "isotope": "17O", "quadrupole_coupling_size_MHz": 3.0, "highest_NQR_line_MHz": 0.882}}}, "ground_state": {"method": "r²SCAN", "program": "dft", "energy_above_hull_meV_per_atom": 0, "magnetic_order": "antiferromagnetic"}, "notes_on_the_results": {"notes": ["In 10²¹ V/m², Vzz comes out as −13.6 (asymmetry 0.43) at Eu. That isn't given as a value, since the f shell isn't half full, and this calculation can't be relied on for which of its orbitals are filled.", "Where the asymmetry is near 1, Vzz's sign and axis say little.", "The remaining notes are on the crystal's structure and ground state.", "Its Eu has a moment of about 6 μB, which marks it as trivalent, or nearly so. The real trivalent ion has no moment in its ground state, since its orbital moment, which is left out here, cancels its spin. r²SCAN also puts its one empty majority-spin 4f level at or just above the Fermi level, which closes any real gap or makes it far too narrow.", "Against the structure on which the magnetic orders were first compared, the lowest one's relaxation shifts atoms by up to 0.08 Å.", "The ground state leaves out spin–orbit coupling, which is strong on Ru, and can change or remove the moments, and with them the order and any gap."]}, "run_times": {"this_property": ["r²SCAN single point with electric field gradients (40 atoms, 210 k-points, spin-polarised): 3.1 min on 16 vCPUs (Intel Xeon)."]}}